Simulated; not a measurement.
{"formula": "LiSr6Tl", "space_group": "I4/mmm", "property": "electric field gradients and quadrupole couplings", "method": {"name": "r²SCAN", "program": "dft", "known_error": "These runs use the DFT code's usual PAW data, as the ground state did."}, "notes": ["The gradients are for atoms at rest. Vzz is the tensor's principal value of largest size. A coupling is the size of eQVzz/h, for the isotope's tabulated quadrupole moment Q (Stone, IAEA, INDC(NDS)-0833, 2021). A site's number counts its element's sites in the structure's order.", "Spin–orbit coupling is left out, which can move the gradients at and beside Tl. In our tests it moved some heavy elements' by next to nothing, and Bi's in Bi₂Se₃ by over half.", "We haven't compared a gradient at Tl with measurement, so the known error doesn't cover it.", "The gradients are those of the magnetic state, whose order, uneven filling of the orbitals or slight distortion can give a site a gradient or an asymmetry that the structure's symmetry forbids. Where it makes a site's atoms differ, the largest is given. An NQR line leaves out the hyperfine field of that order, which would split it."], "caution": "Some of these results are doubtful; see the notes after them.", "structure": {"cell": {"a": 5.819, "c": 21.509}, "sites": [["Li", "2a", 0, 0, 0], ["Sr", "4e", 0, 0, 0.2506], ["Sr", "8g", 0, 0.5, 0.0942], ["Tl", "2b", 0, 0, 0.5]], "relaxed_in": "r²SCAN", "starting_structure": "a calculated one from the Alexandria database"}, "values": {"sites": {"Li": {"Vzz_1e21_V_per_m2": 0.05, "asymmetry": 0.0, "Vzz_axis": "along c", "isotope": "7Li", "quadrupole_coupling_size_MHz": 0.048, "highest_NQR_line_MHz": 0.024}, "Sr1": {"Vzz_1e21_V_per_m2": -1.5, "asymmetry": 0.0, "isotope": "87Sr", "quadrupole_coupling_size_MHz": 11.1, "highest_NQR_line_MHz": 1.85}, "Sr2": {"Vzz_1e21_V_per_m2": 3.02, "asymmetry": 0.04, "isotope": "87Sr", "quadrupole_coupling_size_MHz": 22.3, "highest_NQR_line_MHz": 3.72}, "Tl": {"Vzz_1e21_V_per_m2": 8.7, "asymmetry": 0.0}}}, "ground_state": {"method": "r²SCAN", "program": "dft", "energy_above_hull_meV_per_atom": null, "magnetic_order": "antiferromagnetic"}, "notes_on_the_results": {"notes": ["At Sr1, Sr2 and Tl, a coarser mesh of k-points may change the gradient by up to a quarter, or by 0.04 × 10²¹ V/m² where it is small.", "The remaining notes are on the crystal's structure and ground state.", "DFT often gives a metal weak moments that the real one lacks, so this one's may not be real.", "We don't give the energy above the hull, which is in doubt."]}, "run_times": {"this_property": ["r²SCAN single point with electric field gradients (16 atoms, 256 k-points, spin-polarised): 2.2 min on 4 vCPUs (Intel Xeon).", "r²SCAN single point with electric field gradients on a coarser k-mesh as a check (16 atoms, 144 k-points, spin-polarised): 3.1 min on 4 vCPUs (Intel Xeon).", "Together these used 21 vCPU-minutes."]}}